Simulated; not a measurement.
{"fragment": "(CH3)3CNH2", "formula": "C4H11N", "covered_by": "CO*, 8 in the cell, or 7.8 a nm²", "face": "Ir(111)", "about": "Part of a network of reactions for the thermal atomic layer deposition of Ir on itself. The slab was cut from the crystal at rev-vdW-DF2's lattice (a = 3.859 Å), and is 11.1 Å thick, with its lowest 67% of atoms held. In rev-vdW-DF2's tests of this slab with Cl, CO and an adatom, a finer k-mesh than the energies' moved an energy of adsorption by up to 0.02 eV (1.0%), a wider cell (where the site was the same) by 0.05 eV (2.3%), and more held layers by 0.06 eV (2.9%), where the percentages are of those energies' mean size.", "method": "Plane-wave PAW DFT in our DFT code. rev-vdW-DF2 made the structures and vibrations, from starts that learned potentials proposed, and r²SCAN+rVV10, optB88-vdW and RPBE are single points on those structures. optB88-vdW is close kin to rev-vdW-DF2, so their agreement shows little. RPBE has no dispersion, so it binds large fragments too weakly, to the slab and to each other. A star marks what is adsorbed. Energies are electronic, with no zero-point energy unless they say so. PET-MAD ran with D3 dispersion. The slab is Ir96, with its lowest 64 atoms held, in a cell of 1.03 nm² by 30 Å, with a dipole correction. Its k-mesh is 2×2 shifted for structures and 3×3 shifted for energies, which are extrapolated from a Gaussian smearing of 0.2 eV. Each energy had a search for lower electronic states. rev-vdW-DF2's also tested for a magnet, and the other methods have spin only where it found one. In a bond or a structure the slab's atoms are marked (s) and the layer's (l), and z is from the slab's highest atom under the layer alone. Atoms count as bonded within 1.22 times the sum of their covalent radii plus 0.1 Å, and hollows of different stacking aren't told apart. Wavenumbers are with the slab held still, so by the reduced mass the stretch of a bond to one of its atoms is too low, by up to about half where that atom is much the lighter. The layer is held still too, so the stretch of a heavy atom's bond to one of its light atoms can be several times too low. The layer's copies are spectators, and whatever the equation names is added to them. Every structure has that same count, which stay whole on the slab but are arranged anew, and its energy is taken against the layer alone, as its own search arranged it, which needn't be the lowest way. What is added can squeeze the spectators into the rest of a small cell, which can cost more than on a wide face at this coverage. Only a metal atom that is added, bare or in a complex, may bond to spectators, and not if one of its ligands is their like. Any other bond to one counts as another species, and so as another step. Whether such a layer would form, or last at a process's temperature, isn't tested here.", "the_layer_alone_in_rev-vdW-DF2": {"copies_by_their_bonds": {"C to 1 Ir": 8}}, "known_errors": ["Against 9 binding energies of H, O and small molecules on Ru, Rh and Ir, derived from measurements, the mean absolute error was 0.33 eV (29% of the mean size) in rev-vdW-DF2, 0.49 (43%) in r²SCAN+rVV10, 0.33 (29%) in optB88-vdW and 0.29 (25%) in RPBE. In rev-vdW-DF2, all of them were too strong. RPBE's error is mostly that of NH₃ and two alkanes, which it binds too weakly or not at all. In rev-vdW-DF2, 7 differences between them of over 0.2 eV (0.61 on average) were 25% off, and 100% had the right sign. So rev-vdW-DF2 missed our pass mark (0.2 eV and 25%, with differences under 50% off and 85% right in sign). Trends between faces are barely tested. No measured case had a halogen, a precursor or a large ligand, or was on Mo or a compound.", "That check is of clean faces. Among spectators only two values were checked, water's binding among O on Ru and CO's barrier to burning among O on Rh (with 0.44 of a layer, against the measured 0.5), and the mean absolute error was 0.18 eV (20% of the mean size) in rev-vdW-DF2, 0.33 (37%) in r²SCAN+rVV10, 0.18 (21%) in optB88-vdW and 0.27 (30%) in RPBE. These are too few for a pass.", "A lower arrangement may exist. A fragment that is no step's reactant has seldom had such a start.", "Of 161 random states and tops on covered faces, a search twice as long from another seed found one lower by over 0.1 eV for 29 (18%), by 1.12 eV at most, and only a higher one for 25. It found one for 1 of the 2 that had none.", "In 14 random cases with no spin in the narrower cells, VASP's r²SCAN+rVV10 gave the saddles' heights over their two ends within 0.008 eV of this program's on average (1.0% of their mean size), and 0.04 eV at worst."], "search": "The learned potential PET-MAD relaxed 72 starts, and then 32 changes to the lowest. Another learned potential relaxed the lowest again. DFT relaxed 2 of the proposed structures.", "reaction": "(CH3)3CNH2(g) → (CH3)3CNH2*", "its_energy_eV": {"covered": {"rev-vdW-DF2": -0.84, "r²SCAN+rVV10": -1.17, "optB88-vdW": -0.94, "RPBE": 1.14, "range": "2.31 eV, 226% of their mean size (0.33 eV without RPBE)", "signs": "differ, but only by RPBE's"}, "clean": {"rev-vdW-DF2": -1.57, "r²SCAN+rVV10": -1.83, "optB88-vdW": -1.62, "RPBE": -0.43}}, "rise_from_the_clean_face_eV": {"rev-vdW-DF2": 0.74, "r²SCAN+rVV10": 0.66, "optB88-vdW": 0.68, "RPBE": 1.56, "range": "0.90 eV, 99% of their mean size (0.08 eV without RPBE)", "signs": "agree"}, "in_rev-vdW-DF2": {"bonded": "N to 1 Ir", "bonded_on_the_clean_face": "N to 1 Ir", "bonds_to_the_slab_Å": {"N14–Ir(s)": [2.2]}, "own_bonds_Å": {"C1–C5": 1.54, "C5–C6": 1.52, "C5–C10": 1.52, "C5–N14": 1.51}, "bader_charge_e": 0.29, "bader_charges_e": {"C1": 0.01, "C5": 0.29, "C6": 0.02, "C10": 0.02, "N14": -0.92}, "work_function_eV": {"the_layer_alone": 6.23, "with_it": 5.26}, "wavenumbers_cm-1": "78 87 101 132 142 206 244 291 298 331 382 417 441 543 653 743 854 920 928 956 1001 1013 1118 1119 1167 1252 1310 1353 1357 1381 1409 1413 1420 1434 1453 1456 1548 2870 2904 2944 2980 2990 3012 3021 3027 3034 3280 3337", "to_the_nearest_spectators_Å": ["H16–O(l) 2.62", "H15–O(l) 2.82", "H13–C(l) 2.89"], "structure_Å": "C1 0.00 0.00 4.48; H2 0.09 -1.10 4.47; H3 -0.53 0.29 5.40; H4 1.01 0.43 4.52; C5 -0.78 0.51 3.26; C6 -2.15 -0.14 3.20; H7 -2.75 0.13 4.08; H8 -2.70 0.20 2.30; H9 -2.07 -1.23 3.16; C10 -0.86 2.02 3.27; H11 0.14 2.48 3.31; H12 -1.44 2.38 4.13; H13 -1.37 2.38 2.35; N14 0.02 0.08 2.05; H15 0.16 -0.93 2.12; H16 0.96 0.49 2.15; Ir(s) -0.39 0.35 -0.10; O(l) 2.84 2.19 2.82; O(l) -0.02 -3.64 2.90; C(l) -4.17 2.86 1.82"}, "run_times": ["a search for a fragment's layers with the learned potential PET-MAD (136 atoms): 3,047 s on 16 vCPUs (AMD EPYC).", "anneals by molecular dynamics, and relaxations with a learned potential, and not DFT (112 atoms): 83 s on one shared H100.", "relaxations with a learned potential, and not DFT, 2 runs (112 to 128 atoms): 2 s each on one shared H100.", "rev-vdW-DF2 relaxation of a slab in our DFT code, 7 runs (112 to 128 atoms): 79 to 237 s each on 16 vCPUs (AMD EPYC, Intel Xeon).", "rev-vdW-DF2 single point on a slab in our DFT code, with a search for lower electronic states, 4 runs (112 to 128 atoms): 76 to 1,524 s each on 16 vCPUs (AMD EPYC, Intel Xeon).", "a search for a fragment's poses with the learned potential PET-MAD (112 atoms): 817 s on 16 vCPUs (AMD EPYC).", "a search for a fragment's poses among spectators with the learned potential PET-MAD (128 atoms): 597 s on 16 vCPUs (Intel Xeon).", "r²SCAN+rVV10 single point on a slab in our DFT code, with a search for lower electronic states, 2 runs (112 to 128 atoms): 306 to 431 s each on 16 vCPUs (AMD EPYC, Intel Xeon).", "optB88-vdW single point on a slab in our DFT code, with a search for lower electronic states, 2 runs (112 to 128 atoms): 125 to 131 s each on 16 vCPUs (Intel Xeon).", "RPBE single point on a slab in our DFT code, with a search for lower electronic states, 2 runs (112 to 128 atoms): 60 to 90 s each on 16 vCPUs (AMD EPYC).", "rev-vdW-DF2 force constants of an adsorbate by finite differences in our DFT code, 3 runs (128 atoms): 724 to 1,257 s each on 16 vCPUs (AMD EPYC, Intel Xeon)."]}